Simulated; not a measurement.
{"material": "Pmmn Cu₃Sn(001) on P4₂/ncm AuBr(001)", "family": "metals on semiconductors and insulators", "design": {"substrate": "AuBr", "film": "Cu3Sn", "fit": 1}, "method": "One abrupt interface between two stoichiometric slabs in vacuum, at 0 K, with the film strained to the substrate. Indices are on the axes of each space group's standard setting. Each crystal was relaxed beforehand in r²SCAN+rVV10 in VASP. The learned potential PET-MAD ranked its faces and endings, and with D3 chose the arrangement, and but for magnetic metals and some other magnets set the film's thinning and inner displacements and each slab's far face, which DFT holds as they are. r²SCAN+rVV10 in our DFT code (PAW, 480 eV, dipole correction) relaxed up to 6 Å on each side of the interface, and the same atoms of each slab alone, for up to three pairs of endings. The values are those of the pair with the highest work of separation less the cost of its two cuts, which is the potential's less what the bare slabs gain in DFT. Band edges are those of the unstrained bulk crystals in HSE06, plus any spin–orbit shift from r²SCAN in VASP, lined up by the atoms' potentials in each slab's middle, and followed to the interface along any field there.", "check_against_measurements": {"summary": "The barriers were compared with published measurements on 249 pairs, whatever face was measured and with a pair's two barriers related by its measured gap, and were 0.45 eV off for electrons and 0.53 for holes (root mean square), with the largest misses on wide gaps. Their differences between two substrates under one metal beat predicting none, though for electrons only narrowly without the gaps of over 5 eV, but those between two metals on one substrate didn't: they were 0.44 eV off against 0.38, though 70% of those measured at 0.2 eV or more had the right sign. The works were compared with those of 62 pairs, mostly from liquid drops on ceramics or glass and then raised by 28% (the median by which the solid metals' calculated surface energies exceed their liquids' measured surface tensions), and were 0.76 J/m² too high on average, most of all on nitrides, SiC and diamond, and their differences were worse than predicting none (1.04 against 0.54 J/m²). The dipole is unchecked. Where two metals' barriers were calculated to differ by 0.65 eV or more, the measured difference was typically a third of that, so a ranking of metals is the calculation's, and may not hold in real contacts. The 25 electron barriers that were calculated at 0.6 eV or less, with 1.5 eV or more for holes, were 0.5 eV too low on average. About a fifth of the library was added after this comparison: most of its magnets, ordered alloys and semimetals, every crystal of over 24 atoms, and those with Pr, Nd or a noble gas. Eleven electron barriers with those metals, seven of them Cr's, were then 0.77 eV off, or 0.43 without Cr on BN, which was 2.2 eV too low. Three more were stopped unfinished.", "properties": {"electron barrier": {"bar": "missed, with an error in a change of substrate of 0.63 eV, against a bar of 0.40 and 1.31 for predicting no change", "least_change_taken_as_resolved": "0.65 eV"}, "hole barrier": {"bar": "missed, with an error in a change of substrate of 0.80 eV, against a bar of 0.40 and 1.71 for predicting no change", "least_change_taken_as_resolved": "0.8 eV"}}, "failed": {"a barrier's change between two metals on one substrate": "an error of 0.44 eV, against a bar of 0.40 and 0.38 for predicting no change", "work of separation": "an error in a change of 1.04 J/m², against a bar of 0.45 and 0.54 for predicting no change"}}, "known_limit": "Against measurements of liquid metals on crystals with a gap, this method's works of separation did worse than predicting no change. They are those of ideal, clean faces, and can be many times the measured ones, above all on diamond, SiC and nitrides.", "warnings": ["Nothing tests how far the two crystals would react in time, or whether this interface could be grown. Other faces, endings or oxygen contents can give very different values."], "caution": "Some of these results are doubtful; see the notes after them.", "substrate": {"formula": "AuBr", "space_group": "P4_2/ncm", "lattice_lengths_A": [4.184, 4.184, 12.564], "face": "(001)", "cells_in_the_ending": 1, "outer_planes_before_relaxing": "Br, Au₂ at 2.0 Å", "on_the_relaxed_bare_face": "each element's outermost atom lies at a depth of 0.0 Å for Br and 2.0 Å for Au", "hse06_gap_eV": 2.5, "r2scan_rvv10_gap_without_spin_orbit_coupling_eV": 1.82, "spin_orbit_coupling_included": true, "bare_ionisation_energy_eV": 5.8, "bare_electron_affinity_eV": 3.3}, "film": {"formula": "Cu3Sn", "space_group": "Pmmn", "lattice_lengths_A": [4.282, 5.459, 4.757], "face": "(001)", "cells_in_the_ending": 1, "outer_planes_before_relaxing": "CuSn, Cu₂ at 0.9 Å, Cu₂ at 2.4 Å", "on_the_relaxed_bare_face": "each element's outermost atom lies at a depth of 0.0 Å for Sn and 0.6 Å for Cu", "note": "The lattice lengths are the unstrained crystal's, and the bare levels the strained film's.", "bare_work_function_eV": 4.63}, "fit": "3 cells of Cu₃Sn(001) on 4 of AuBr(001), with [100] along [100], in 70.0 Å² and 120 atoms; the film is strained by +2.2% and −2.3% in the plane and +0.3% along its normal", "values": {"electron_barrier_eV": 1.25, "hole_barrier_eV": 1.25, "work_of_separation_J_per_m2": 0.32, "shortest_distance_across_A": 3.56, "interface_dipole_eV": 0.09}, "standard_errors": {}, "definitions": {"electron_barrier_eV": "The substrate's conduction edge less the Fermi level.", "hole_barrier_eV": "The Fermi level less the substrate's valence edge.", "work_of_separation_J_per_m2": "The energy to part the interface into two relaxed slabs, with the film still strained.", "shortest_distance_across_A": "The shortest distance between an atom of the substrate and one of the film.", "interface_dipole_eV": "How far joining raises the film's levels against the substrate's, from where a common vacuum level puts them."}, "search": ["the learned potential PET-MAD, with D3's dispersion, relaxed 32 placings, and has a work of separation of 0.39 J/m² for this one", "AuBr ends, before relaxing and in one cell of its face, in Br, Au₂ at 2.0 Å", "Cu₃Sn ends, before relaxing and in one cell of its face, in CuSn, Cu₂ at 0.9 Å, Cu₂ at 2.4 Å"], "other_endings": [], "bonding": "shortest distance across 3.56 Å (Sn–Br, the film's atom first); contacts within 1.17 times their covalent radii and 0.7 Å of both atoms' shortest: none", "structure": {"cell_A": [[4.184, 0.0, 0.0], [0.0, 16.735, 0.0], [0.0, 0.0, 46.08]], "symbols": "Br Au Au Br Br Au Au Br Br Au Au Br Br Au Au Br Br Au Au Br Br Au Au Br Br Au Au Br Br Au Au Br Br Au Au Br Br Au Au Br Br Au Au Br Br Au Au Br Sn Cu Cu Cu Cu Cu Cu Sn Sn Cu Cu Cu Cu Cu Cu Sn Sn Cu Cu Cu Cu Cu Cu Sn Sn Cu Cu Cu Cu Cu Cu Sn Sn Cu Cu Cu Cu Cu Cu Sn Sn Cu Cu Cu Cu Cu Cu Sn Sn Cu Cu Cu Cu Cu Cu Sn Sn Cu Cu Cu Cu Cu Cu Sn Sn Cu Cu Cu Cu Cu Cu Sn", "substrate_atoms": 48, "positions_from_the_learned_potential_A": [[0.0, 2.09, 7.05], [1.05, 1.04, 9.04], [3.14, 3.13, 9.04], [2.09, 16.73, 11.03], [0.0, 2.09, 13.33], [3.14, 1.05, 15.32], [1.05, 3.14, 15.32], [2.09, 0.0, 17.3], [0.04, 2.02, 19.6], [1.08, 1.04, 21.64], [3.16, 3.14, 21.54], [2.12, 0.08, 23.71], [0.0, 6.27, 7.05], [1.05, 5.22, 9.04], [3.14, 7.31, 9.04], [2.09, 4.18, 11.03], [0.0, 6.28, 13.33], [3.14, 5.23, 15.32], [1.05, 7.32, 15.32], [2.09, 4.18, 17.3], [0.0, 6.26, 19.47], [1.06, 5.22, 21.46], [3.12, 7.31, 21.45], [2.12, 4.27, 23.51], [0.0, 10.46, 7.05], [1.05, 9.41, 9.04], [3.14, 11.5, 9.04], [2.09, 8.36, 11.03], [0.0, 10.46, 13.33], [3.14, 9.41, 15.32], [1.05, 11.5, 15.32], [2.09, 8.37, 17.3], [4.15, 10.52, 19.58], [1.02, 9.39, 21.51], [3.1, 11.48, 21.61], [2.04, 8.27, 23.49], [0.0, 14.64, 7.05], [1.05, 13.59, 9.04], [3.14, 15.68, 9.04], [2.09, 12.54, 11.03], [0.0, 14.64, 13.33], [3.14, 13.6, 15.32], [1.05, 15.69, 15.32], [2.09, 12.55, 17.3], [4.18, 14.65, 19.73], [1.03, 13.57, 21.71], [3.14, 15.69, 21.73], [2.05, 12.42, 23.68], [2.07, 11.72, 39.03], [2.08, 8.93, 38.6], [4.17, 7.57, 38.11], [4.17, 10.29, 38.1], [2.08, 7.47, 36.58], [2.08, 10.39, 36.58], [4.17, 11.72, 35.97], [4.17, 8.93, 35.73], [2.08, 11.72, 34.21], [2.08, 8.93, 34.02], [4.17, 7.56, 33.34], [4.17, 10.3, 33.34], [2.08, 7.51, 31.85], [2.08, 10.35, 31.85], [4.17, 11.72, 31.17], [4.17, 8.93, 31.03], [2.08, 11.73, 29.48], [2.08, 8.94, 29.28], [4.17, 7.61, 28.66], [4.17, 10.26, 28.66], [2.08, 7.49, 27.14], [2.08, 10.35, 27.13], [4.17, 11.71, 26.61], [4.16, 8.94, 26.2], [2.07, 6.14, 39.03], [2.08, 3.35, 38.6], [4.17, 1.99, 38.11], [4.17, 4.71, 38.1], [2.08, 1.89, 36.58], [2.08, 4.81, 36.58], [4.17, 6.14, 35.97], [4.17, 3.35, 35.73], [2.08, 6.14, 34.21], [2.08, 3.35, 34.02], [4.17, 1.98, 33.34], [4.17, 4.72, 33.34], [2.08, 1.93, 31.85], [2.08, 4.77, 31.85], [4.17, 6.14, 31.18], [4.17, 3.35, 31.03], [2.08, 6.14, 29.49], [2.08, 3.35, 29.27], [4.16, 2.02, 28.65], [4.17, 4.67, 28.65], [2.07, 1.94, 27.13], [2.07, 4.79, 27.14], [4.17, 6.15, 26.64], [4.16, 3.35, 26.19], [2.07, 0.56, 39.03], [2.08, 14.51, 38.6], [4.17, 13.15, 38.11], [4.17, 15.87, 38.1], [2.08, 13.04, 36.58], [2.08, 15.97, 36.58], [4.17, 0.56, 35.97], [4.17, 14.51, 35.73], [2.08, 0.56, 34.21], [2.08, 14.51, 34.02], [4.17, 13.14, 33.34], [4.17, 15.88, 33.34], [2.08, 13.09, 31.85], [2.08, 15.93, 31.85], [4.17, 0.56, 31.17], [4.17, 14.51, 31.02], [2.08, 0.56, 29.48], [2.08, 14.51, 29.27], [4.16, 13.19, 28.63], [4.17, 15.84, 28.63], [2.07, 13.1, 27.13], [2.08, 15.92, 27.13], [4.17, 0.57, 26.6], [4.17, 14.51, 26.18]], "relaxed_positions_A": [[0.0, 2.09, 7.05], [1.05, 1.04, 9.04], [3.14, 3.13, 9.04], [2.09, 16.73, 11.03], [0.0, 2.09, 13.33], [3.14, 1.05, 15.32], [1.05, 3.14, 15.32], [2.09, 0.0, 17.3], [0.04, 2.0, 19.57], [1.07, 1.05, 21.62], [3.15, 3.16, 21.48], [2.11, 0.12, 23.68], [0.0, 6.27, 7.05], [1.05, 5.22, 9.04], [3.14, 7.31, 9.04], [2.09, 4.18, 11.03], [0.0, 6.28, 13.33], [3.14, 5.23, 15.32], [1.05, 7.32, 15.32], [2.09, 4.18, 17.3], [0.0, 6.26, 19.4], [1.06, 5.22, 21.39], [3.12, 7.32, 21.36], [2.12, 4.29, 23.43], [0.0, 10.46, 7.05], [1.05, 9.41, 9.04], [3.14, 11.5, 9.04], [2.09, 8.36, 11.03], [0.0, 10.46, 13.33], [3.14, 9.41, 15.32], [1.05, 11.5, 15.32], [2.09, 8.37, 17.3], [4.14, 10.54, 19.53], [1.02, 9.38, 21.44], [3.1, 11.48, 21.58], [2.05, 8.26, 23.4], [0.0, 14.64, 7.05], [1.05, 13.59, 9.04], [3.14, 15.68, 9.04], [2.09, 12.54, 11.03], [0.0, 14.64, 13.33], [3.14, 13.6, 15.32], [1.05, 15.69, 15.32], [2.09, 12.55, 17.3], [4.17, 14.65, 19.73], [1.04, 13.56, 21.7], [3.13, 15.71, 21.72], [2.05, 12.39, 23.64], [2.07, 11.72, 39.11], [2.08, 8.93, 38.68], [4.17, 7.57, 38.19], [4.17, 10.29, 38.18], [2.08, 7.47, 36.66], [2.08, 10.39, 36.66], [4.17, 11.72, 36.05], [4.17, 8.93, 35.81], [2.08, 11.72, 34.29], [2.08, 8.93, 34.1], [4.17, 7.56, 33.42], [4.17, 10.3, 33.42], [2.08, 7.51, 31.93], [2.08, 10.35, 31.93], [4.17, 11.72, 31.25], [4.17, 8.93, 31.07], [2.08, 11.74, 29.51], [2.08, 8.94, 29.34], [4.17, 7.63, 28.67], [4.17, 10.26, 28.68], [2.08, 7.53, 27.18], [2.08, 10.34, 27.19], [4.17, 11.72, 26.66], [4.17, 8.95, 26.21], [2.07, 6.14, 39.11], [2.08, 3.35, 38.68], [4.17, 1.99, 38.19], [4.17, 4.71, 38.18], [2.08, 1.89, 36.66], [2.08, 4.81, 36.66], [4.17, 6.14, 36.05], [4.17, 3.35, 35.81], [2.08, 6.14, 34.29], [2.08, 3.35, 34.1], [4.17, 1.98, 33.42], [4.17, 4.72, 33.42], [2.08, 1.93, 31.93], [2.08, 4.77, 31.93], [4.17, 6.14, 31.26], [4.17, 3.35, 31.07], [2.08, 6.14, 29.51], [2.08, 3.35, 29.33], [4.17, 2.03, 28.67], [4.17, 4.65, 28.66], [2.08, 1.94, 27.18], [2.08, 4.76, 27.18], [4.17, 6.14, 26.68], [4.17, 3.34, 26.19], [2.07, 0.56, 39.11], [2.08, 14.51, 38.68], [4.17, 13.15, 38.19], [4.17, 15.87, 38.18], [2.08, 13.04, 36.66], [2.08, 15.97, 36.66], [4.17, 0.56, 36.05], [4.17, 14.51, 35.81], [2.08, 0.56, 34.29], [2.08, 14.51, 34.1], [4.17, 13.14, 33.42], [4.17, 15.88, 33.42], [2.08, 13.09, 31.93], [2.08, 15.93, 31.93], [4.17, 0.56, 31.25], [4.17, 14.51, 31.06], [2.08, 0.55, 29.51], [2.08, 14.51, 29.32], [4.17, 13.21, 28.64], [4.17, 15.82, 28.64], [2.08, 13.12, 27.17], [2.08, 15.9, 27.17], [4.17, 0.57, 26.65], [4.17, 14.51, 26.14]], "largest_force_eV_per_A": 0.036}, "notes_on_the_results": {"warnings": ["The calculated cell of AuBr differs in shape from its measured one by over 5%, so the fit and the strains may not be the real crystal's."]}, "run_times": ["structure search with the learned potential PET-MAD and D3 (120 atoms): 191 s on 16 vCPUs (AMD EPYC).", "r²SCAN+rVV10 potentials and edges of a bulk crystal in our DFT code (8 atoms): 5 s on 16 vCPUs (AMD EPYC).", "HSE06 band edges of a bulk crystal in our DFT code (8 atoms): 9 s on 16 vCPUs (AMD EPYC).", "r²SCAN+rVV10 relaxation of a slab in our DFT code, 3 runs (48 to 120 atoms): 48 to 821 s each on 16 vCPUs (Intel Xeon).", "r²SCAN+rVV10 single point of a slab in our DFT code, 3 runs (48 to 120 atoms): 58 to 824 s each on 16 vCPUs (Intel Xeon)."]}